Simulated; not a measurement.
{"formula": "CsRbAsH", "space_group": "Cm", "property": "refractive index and optical absorption", "method": {"name": "r²SCAN+rVV10 by independent particles, moved to HSE06's gap, without excitons, local fields, phonons or spin–orbit coupling", "program": "dft", "known_error": "In our tests on 54 crystals with direct gaps over 1.2 eV, it missed the refractive index measured below the gap by 3% on average, while Abbe numbers were about a quarter too high, and absorption near the edge was often only half the measured."}, "notes": ["The onsets share the error of HSE06's gap. In our tests on 150 semiconductors to which it gave 1 to 4 eV, HSE06 missed the measured gap by 0.3 eV on average, and was up to about 1 eV too narrow in ionic ones.", "Coordinates of k are in the reciprocal axes of the conventional cell.", "The remaining notes are on the crystal's structure and ground state.", "The gap in r²SCAN+rVV10 is typically 20 to 30% too narrow, by our tests."], "caution": "Some of these results are doubtful; see the notes after them.", "structure": {"cell": {"a": 11.804, "b": 5.053, "c": 4.415, "beta": 110.53}, "sites": [["Cs", "2a", 0, 0, 0], ["Rb", "2a", 0.3092, 0, 0.3129], ["As", "2a", 0.657, 0, 0.6465], ["H", "2a", 0.6693, 0, 1.0067]], "relaxed_in": "r²SCAN+rVV10", "starting_structure": "a calculated one from the Alexandria database"}, "values": {"refractive_index_at_long_wavelengths": 2.2, "electronic_permittivity": 4.86, "refractive_index_at_589_nm": 2.53, "refractive_index_at_589_nm_by_polarisation": {"nearly perpendicular to the ab plane": 2.36, "at 7° from a": 2.48, "along b": 2.75}, "birefringence_at_long_wavelengths": 0.079, "birefringence_at_589_nm": 0.394, "abbe_number": null, "onset_of_direct_absorption_at_1_per_μm_eV": 2.03, "onset_above_band_gap_eV": 0.36, "onset_of_direct_absorption_at_10_per_μm_eV": 2.81, "direct_absorption_at_589_nm_per_μm": 2.1, "efficiency_of_an_ideal_solar_cell_0.5_μm_thick_by_direct_absorption_percent": 18.2}, "ground_state": {"method": "r²SCAN+rVV10", "program": "dft", "energy_above_hull_meV_per_atom": 39, "magnetic_order": "none"}, "notes_on_the_results": {"notes": ["Every transition is moved up by 0.43 eV, which makes the least direct gap 1.91 eV, as in HSE06. The band gap in HSE06 is 1.68 eV, and without phonons nothing is absorbed between the two.", "The transition across r²SCAN+rVV10's least direct gap, at the zone-boundary point k = (1, 0, 0), is weak: its Kane energy 2|p|²/m is 0.39 eV, as a mean over polarisations. The first transition at that point whose mean Kane energy is 1 eV or more lies 2.21 eV higher.", "Some polarisation reaches 1 per μm at 1.93 eV, and at 2.72 eV all of them do, a spread of 0.79 eV. The first polarisation lies along b and the last nearly perpendicular to the ab plane, 90° apart.", "Up to 9 eV, the mean ε₂, smoothed by 0.1 eV, has peaks of 6.0 at 3.6 eV, 6.2 at 5.0 eV, 4.8 at 5.8 eV and 2.0 at 7.9 eV.", "Light of 589 nm lies above the direct gap, so the index there is the real part of a complex one, which we haven't tested and which can change fast with the wavelength. The mean index rises by 0.1730 from 656 to 486 nm, for an Abbe number of 8.9, which doesn't count, since the crystal absorbs at or near those wavelengths.", "Sunlight (AM1.5G) offers 23.2 mA/cm² above the band gap of 1.68 eV, of which a film 500 nm thick on a mirror, with no reflection at its front, absorbs 14.4 by direct transitions. With only the radiative loss of a perfect absorber with that gap, a film's efficiency would be 18.2%.", "The remaining notes are on the crystal's structure and ground state.", "The crystal's relaxation moved far from the starting structure.", "The crystal's strongest bonds, judged by their lengths, formed layers before its relaxation, and now form a three-dimensional network."]}, "run_times": {"this_property": ["HSE06 single point with band energies (4 atoms, 135 k-points, bands at 5 k-points): 30 s on 16 vCPUs (Intel Xeon).", "r²SCAN+rVV10 single point with independent-particle optics (4 atoms, 144 k-points, 72-point k-mesh for the optics, 40 bands, k·p interpolation between the k-points): 41 s on 4 vCPUs (Intel Xeon).", "r²SCAN+rVV10 single point with independent-particle optics (4 atoms, 144 k-points, 1 k-point for the optics, 8 empty bands): 36 s on 4 vCPUs (Intel Xeon).", "Together these used 13 vCPU-minutes."]}}